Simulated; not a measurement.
{"formula": "K2PO3F", "space_group": "Pnma", "property": "band gap", "method": {"name": "HSE06, without phonons or spin–orbit coupling, but for the values that name the coupling", "program": "dft"}, "values": {"band_gap_eV": 6.41, "gap_type": "direct", "valence_top_at": "Γ", "conduction_bottom_at": "Γ", "least_direct_gap_eV": 6.41, "band_gap_with_spin_orbit_eV": 6.41}, "structure": {"cell": {"a": 7.554, "b": 5.935, "c": 10.075}, "sites": [["K", "4c", 0.0121, 0.25, 0.2196], ["K", "4c", 0.1724, 0.25, 0.5734], ["P", "4c", 0.2366, 0.25, 0.9118], ["O", "4c", 0.3205, 0.25, 0.048], ["O", "8d", 0.2381, 0.5356, 0.334], ["F", "4c", 0.0232, 0.25, 0.9443]], "relaxed_in": "r²SCAN", "starting_structure": "a calculated one from the Materials Project"}, "ground_state": {"method": "r²SCAN", "program": "dft", "energy_above_hull_meV_per_atom": 0, "band_gap_eV": 5.34, "magnetic_order": "none"}, "notes_on_the_results": {"notes": ["Spin–orbit coupling doesn't change the gap in r²SCAN on this structure, and so is taken not to change HSE06's."], "on_the_method": {"known_error": "In our tests on 19 crystals other than halides to which it gave over 6 eV, HSE06 missed the measured gap, mostly an edge of absorption, by 0.65 eV on average, and was usually too narrow."}}, "run_times": {"this_property": ["HSE06 single point with band energies (28 atoms, 18 k-points, bands at 6 k-points): 38 s on 16 vCPUs (AMD EPYC).", "r²SCAN+SOC single point with band energies (28 atoms, 24 k-points, with a search for the band edges over many further k-points): 26 s on 16 vCPUs (AMD EPYC).", "Together these used 17 vCPU-minutes.", "Of these, the runs added for a study of the band edges with spin–orbit coupling (methods run: r²SCAN+SOC) used 6.9 vCPU-minutes.", "A calculation may also rest on runs that weren't added for it."]}}